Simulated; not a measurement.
{"step": "a step that breaks Ga137–O151, Ga138–H267 and Cl268–H269 and forms Al141–Cl268 and H267–H269, which the search gave in place of Ga–H + HCl → Ga–Cl + H₂", "site": "a dangling bond on Ga, backed by three N", "place": "0.6 Å into the Al₀.₂₅Ga₀.₇₅N from interface 1, the metal face, (0001), of Al₀.₂₅Ga₀.₇₅N under SiO₂", "stack": "SiO₂ on the polar faces of Al₀.₂₅Ga₀.₇₅N", "model": "The clean cell has 266 atoms and is 11.5 × 11.5 Å in the plane. It repeats 12 Å of Al₀.₂₅Ga₀.₇₅N and 13 Å of amorphous SiO₂, with no vacuum. In the plane the Al₀.₂₅Ga₀.₇₅N has r²SCAN's lattice constant of GaN (a = 3.184 Å). About a quarter of each plane's cations are Al, at random, but its band edges are an ordered alloy's. The film is one small, fully bonded network of about 2.3 g/cm³, which stands in for the glass. Interface 1 has nine Ga–O and three Al–O bonds to the film. Interface 2 has seven N–Si and four N–Ga bonds to the film, with four Ga atoms in the film beside it. Both faces' bonding was chosen by counting electrons, to fill every bond and to offset the crystal's polarisation. The cell has one threefold Al atom and three threefold O atoms. The cell began with the bonds of a model of SiO₂ on the polar faces of GaN. That is one of 48 networks that were annealed by switching bonds under a model of springs, with six H atoms on chosen sorts of site. The learned potential PET-MAD relaxed the lowest, and r²SCAN chose among eight for a low energy, a clean gap, a small field in the channel and a usual density. The cell was aged until 47 anneals and pushes with PET-MAD proposed nothing that r²SCAN put 0.01 eV lower. r²SCAN then relaxed its atoms and its period. A real interface has many local structures, and this is only one.", "method": "Plane-wave PAW DFT in our DFT code, with waves that fade out about a cutoff of 510 eV and end at 561, the one k-point (¼, ¼, ¼) and 0.01 eV of Gaussian smearing. A model of springs sketched routes for this step, with its possible partners and the sides from which they meet. PET-MAD and another learned potential followed those, and proposed 5 routes. The meta-GGA r²SCAN took a single point at each one's top, and relaxed the ends of the lowest 3, with all atoms free in a fixed lattice. It ran a climbing-image nudged elastic band of five inner images on 2 of them, and the one with about the lowest top is given, with a preference for the named bonds and for low ends. The screened hybrid HSE06 then relaxed that route's ends and band again. The values in the double range-separated hybrid HISS are single points on HSE06's structures. The values in r²SCAN+rVV10 and the GGA RPBE are single points on r²SCAN's structures. The periodic images of each stage's fitted dipole are removed by this study's own model of layered dielectrics. Every functional's start, top and end were solved with a search for lower electronic states. This is one step at one site of one model, and another mechanism can be lower. The energies have no vibrations, tunnelling or temperature.", "known_errors": "Against 10 measured activation energies of H₂'s reaction with dangling bonds and of the H's loss, with zero-point terms, HSE06 was 0.35 eV off on average (16% of their size). That missed our marks, but beat predicting no change between like cases. The others' mean misses were: HISS 0.36 eV (17%), r²SCAN 0.39 eV (18%). At the Si and Ge of a channel, its barriers counted from H₂ in the gas were on average 0.33 eV too low (21%), and its energies to free an H atom 0.48 eV too high (18%). Some of the measured barriers count from H₂ dissolved in the oxide, which could move that first error by 0.1 eV (6%) either way. Those are all in Si, SiGe, SiC or SiO₂, and no other material's, passivant's or step's energy was checked. In 162 cases drawn at random, a wider search from another seed found a top over 0.1 eV lower in r²SCAN for 11, by up to 1.05 eV (65% of its barrier). In 124 cases, VASP's r²SCAN barrier on the same structures differed by 0.01 eV on average (0.9%).", "notes": ["The path was begun for the named step, so a more direct one between these ends can be much lower.", "In HSE06 and r²SCAN the program warned that an end may lie above its minimum, which would make the barrier from it too low.", "In HSE06 and r²SCAN an atom over 5 Å away moves by over 0.4 Å between the ends, so the energies may include a change in the stack itself.", "In HSE06 the path from the start has to climb at least 1.17 eV out of a well past the top, which is more than its barrier. So no rate is given that way.", "In HSE06 the path passes a well of at least 1.17 eV, so it is more than one step, and only one of its tops was climbed.", "In HSE06 the path dips at least 1.00 eV under its end on that side of the top, so the barrier from that dip is higher.", "In r²SCAN the path from the start has to climb at least 1.05 eV out of a well past the top, which is more than its barrier. So no rate is given that way.", "In r²SCAN the path passes a well of at least 1.05 eV, so it is more than one step, and only one of its tops was climbed.", "In r²SCAN the path dips at least 0.87 eV under its end on that side of the top, so the barrier from that dip is higher.", "The two paths differ in whether Ga142–O154 changes, so some of the functionals' spread may come from that."], "conventions": "The reaction energy is the end's less the start's. Each is this route's own local minimum, with the reactants or the products side by side, and their lowest form can lie well under it. Atoms keep their numbers in the clean stack, but for added ones and the site's own H, which follow those, and z runs across the layers. Each near atom is given in one periodic image, so a bond may cross the cell's edge. An IAO charge is an atom's charge in our DFT code's intrinsic atomic orbitals.", "bonds_in_HSE06": {"broken": ["Ga137–O151", "Ga138–H267", "Cl268–H269"], "formed": ["Al141–Cl268", "H267–H269"]}, "barrier_eV": {"HSE06": 0.12, "HISS": 0.15, "r²SCAN": 0.14, "r²SCAN+rVV10": 0.14, "RPBE": 0.1}, "reverse_barrier_eV": {"HSE06": 1.42, "HISS": 1.53, "r²SCAN": 1.37, "r²SCAN+rVV10": 1.35, "RPBE": 1.27}, "reaction_energy_eV": {"HSE06": -1.3, "HISS": -1.38, "r²SCAN": -1.23, "r²SCAN+rVV10": -1.21, "RPBE": -1.16}, "eV over the neutral passivated site alone and HCl in the gas": {"start": {"HSE06": 0.98, "HISS": 0.84, "r²SCAN": 0.67, "r²SCAN+rVV10": 0.35, "RPBE": 1.64}, "top": {"HSE06": 1.09, "HISS": 0.99, "r²SCAN": 0.81, "r²SCAN+rVV10": 0.49, "RPBE": 1.74}, "end": {"HSE06": -0.32, "HISS": -0.54, "r²SCAN": -0.56, "r²SCAN+rVV10": -0.86, "RPBE": 0.48}}, "agreement_of_the_functionals": {"spread_of_the_barrier": "0.05 eV, or 42% of HSE06's barrier", "all_give_the_reaction_energy_one_sign": true}, "paths": {"HSE06": {"distance_along_it_angstrom": [0.0, 1.25, 3.83, 5.53, 7.32, 9.33, 11.98], "uncorrected_energy_eV": [0.0, 0.12, -2.29, -1.86, -1.25, -1.12, -1.29], "lengths_angstrom": {"Ga137–O151": [2.18, 2.28, 2.68, 2.75, 2.74, 2.78, 2.82], "Ga138–H267": [1.53, 1.53, 1.54, 1.59, 2.03, 2.36, 3.78], "Ga138–Cl268": [5.38, 4.99, 3.94, 4.05, 4.19, 4.31, 4.29], "Al141–Cl268": [5.01, 4.26, 2.16, 2.13, 2.11, 2.11, 2.11], "H267–H269": [3.4, 3.36, 2.94, 1.45, 0.76, 0.76, 0.76], "Cl268–H269": [1.29, 1.32, 1.84, 2.8, 3.12, 4.8, 5.6]}}, "r²SCAN": {"distance_along_it_angstrom": [0.0, 1.27, 3.61, 5.42, 7.29, 9.4, 11.89], "uncorrected_energy_eV": [0.0, 0.14, -2.1, -1.98, -1.2, -1.04, -1.22], "lengths_angstrom": {"Ga137–O151": [2.15, 2.21, 2.43, 2.7, 2.68, 2.73, 2.8], "Ga138–H267": [1.52, 1.53, 1.53, 1.56, 2.04, 2.49, 3.77], "Ga138–Cl268": [5.39, 4.97, 3.95, 4.01, 4.21, 4.31, 4.28], "Al141–Cl268": [4.99, 4.2, 2.17, 2.13, 2.12, 2.12, 2.11], "Ga142–O154": [2.22, 2.19, 2.41, 2.7, 2.62, 2.6, 2.79], "H267–H269": [3.41, 3.34, 2.96, 1.84, 0.76, 0.75, 0.76], "Cl268–H269": [1.29, 1.33, 1.83, 2.7, 3.15, 4.9, 5.61]}}}, "hydrogen's_vibrations_in_r²SCAN": {"moving_atoms_with_all_others_held": ["H267", "H269"], "harmonic_modes_per_cm": {"start": [494, 548, 594, 603, 2150, 2715], "top": [555, 582, 588, 823, 2136, 2215], "end": [218, 289, 371, 593, 795, 4107]}, "note": "The top's unstable mode needs atoms that are held here, so it isn't among these, and the top's zero-point term keeps a mode too many.", "zero_point_energy_to_add_eV": {"barrier": {"H": -0.013, "D": -0.009}, "reverse_barrier": {"H": 0.033, "D": 0.023}, "reaction_energy": {"H": -0.045, "D": -0.032}}}, "electrons_in_HSE06": {"gap of Al₀.₂₅Ga₀.₇₅N, eV": 3.72, "start": {"iao_charges": {"H267": -0.12, "Cl268": -0.18, "H269": 0.22, "Ga138": 0.67}, "localised orbitals over the valence edge of Al₀.₂₅Ga₀.₇₅N": [{"eV": -0.25, "spin": "both", "filling": 1.0, "largest_shares": {"H267": 0.13, "Cl268": 0.12, "N122": 0.06, "O260": 0.04}}, {"eV": -0.09, "spin": "both", "filling": 1.0, "largest_shares": {"Cl268": 0.35, "O260": 0.12, "O247": 0.11, "O259": 0.07}}]}, "top": {"iao_charges": {"H267": -0.12, "Cl268": -0.24, "H269": 0.23, "Ga138": 0.67}, "localised orbitals over the valence edge of Al₀.₂₅Ga₀.₇₅N": [{"eV": -0.24, "spin": "both", "filling": 1.0, "largest_shares": {"H267": 0.23, "N122": 0.11, "N124": 0.06, "Ga138": 0.05}}, {"eV": 0.16, "spin": "both", "filling": 1.0, "largest_shares": {"Cl268": 0.58, "O260": 0.12}}]}, "end": {"iao_charges": {"H267": 0.07, "Cl268": -0.28, "H269": 0.07, "Ga138": 0.97}, "localised orbitals over the valence edge of Al₀.₂₅Ga₀.₇₅N": [{"eV": 0.06, "spin": "both", "filling": 1.0, "largest_shares": {"Cl268": 0.34, "O152": 0.16, "H155": 0.09, "O154": 0.08}}, {"eV": 0.21, "spin": "both", "filling": 1.0, "largest_shares": {"Cl268": 0.28, "H155": 0.25, "N133": 0.07, "Ga149": 0.06}}, {"eV": 4.68, "spin": "both", "filling": 0.0, "largest_shares": {"Ga138": 0.21, "N125": 0.04, "N122": 0.04, "N124": 0.04}}]}}, "ends_in_HSE06": {"start": [{"atom": "H267", "bonds_angstrom": {"Ga138": 1.529}}, {"atom": "Cl268", "bonds_angstrom": {"H269": 1.289}}, {"atom": "H269", "bonds_angstrom": {"Cl268": 1.289}}, {"atom": "Ga138", "bonds_angstrom": {"H267": 1.529, "N122": 1.967, "N124": 1.972, "N125": 1.993}, "bond_angles_degrees": [104.9, 107.0, 108.7, 111.2, 111.8, 113.1]}], "end": [{"atom": "H267", "bonds_angstrom": {"H269": 0.764}}, {"atom": "Cl268", "bonds_angstrom": {"Al141": 2.107}}, {"atom": "H269", "bonds_angstrom": {"H267": 0.764}}, {"atom": "Ga138", "bonds_angstrom": {"N122": 1.882, "N125": 1.882, "N124": 1.887}, "bond_angles_degrees": [114.2, 117.7, 122.0]}]}, "near_atoms_in_HSE06_angstrom": {"start": {"H269": [0.24, -0.09, 0.53], "Cl268": [0.34, 0.34, 1.74], "O152": [-0.82, -0.86, -1.03], "Si201": [-2.15, -0.88, -0.13], "O260": [-2.27, 0.53, 0.69], "H155": [-1.4, 1.87, -1.03], "O242": [-1.88, -2.01, 0.98], "O259": [2.72, -0.99, 0.8], "O226": [0.63, -2.79, 1.34], "Ga148": [-0.82, -1.35, -2.78], "H267": [2.25, -2.29, -1.12], "Si198": [2.19, -2.35, 1.52], "O219": [2.79, 1.57, 0.38], "Al141": [1.36, 0.94, -3.13], "Ga138": [2.22, -2.14, -2.64], "N125": [2.69, -0.3, -3.26], "O218": [0.63, 2.02, 3.85], "N122": [0.46, -2.71, -3.3], "O154": [2.27, 3.64, -1.12], "O266": [3.15, -3.51, 0.94], "O153": [-0.27, -5.08, -1.12], "Al136": [0.02, -4.48, -2.73], "Ga107": [0.51, -2.63, -5.25], "Ga110": [2.76, -0.34, -5.25], "N124": [3.56, -3.31, -3.5], "Si191": [4.64, -3.85, 0.39], "O151": [4.52, -4.07, -1.24], "Ga140": [5.29, -2.95, -2.7], "Ga137": [3.28, -5.03, -2.76], "N93": [2.29, -2.1, -5.88], "N121": [1.47, -5.63, -3.28], "Al109": [3.59, -3.35, -5.34]}, "top, those over 0.1 Å from the start": {"H269": [0.0, 0.0, 0.0], "Cl268": [0.4, 0.75, 1.01], "O259": [2.73, -0.9, 0.89], "O226": [0.63, -2.68, 1.35], "O219": [3.05, 1.71, 0.47], "O218": [0.61, 1.96, 3.73]}, "end, those over 0.1 Å from the start": {"H269": [2.85, -4.85, -0.85], "Cl268": [0.91, 1.22, -0.69], "O152": [-0.71, -1.15, -1.04], "Si201": [-1.96, -0.87, -0.08], "O260": [-1.85, 0.47, 0.88], "H155": [-1.83, 1.79, -1.06], "O259": [2.6, -0.68, 1.04], "O226": [0.74, -2.71, 1.39], "H267": [2.23, -5.28, -0.97], "Si198": [2.27, -2.17, 1.58], "O219": [3.35, 1.89, 0.87], "Al141": [1.23, 0.94, -2.75], "Ga138": [2.16, -2.13, -3.06], "O218": [0.63, 1.94, 3.68], "O154": [2.57, 3.58, -1.08], "O266": [3.31, -3.17, 0.84], "Al136": [-0.06, -4.54, -2.8], "Ga107": [0.41, -2.67, -5.32], "Ga110": [2.67, -0.3, -5.25], "N124": [3.5, -3.4, -3.44], "Si191": [4.86, -3.56, 0.47], "O151": [4.79, -3.8, -1.12], "Ga137": [3.1, -5.18, -2.91], "N121": [1.32, -5.71, -3.41]}}, "other_routes_in_r²SCAN": ["Its top lies 0.81 eV under the given one's, and in it O153–H269 also breaks and Cl268–H269 doesn't change as named."], "run_times": ["r²SCAN relaxation in our DFT code (266 atoms): 43 s on 16 vCPUs (AMD EPYC).", "r²SCAN single point with a search for lower states in our DFT code, 4 runs (266 to 268 atoms): 146 to 301 s each on 16 vCPUs (AMD EPYC, Intel Xeon).", "sketches of the reaction's routes from a model of springs: 4 s on 2 vCPUs (AMD EPYC).", "searches for saddles and their ends with a learned potential, and not DFT (268 atoms): 185 s on one shared H100.", "r²SCAN single point in our DFT code, 5 runs (268 atoms): 43 to 125 s each on 16 vCPUs (AMD EPYC, Intel Xeon).", "r²SCAN relaxation of a reaction's end in our DFT code, 12 runs (268 atoms): 85 to 426 s each on 16 vCPUs (AMD EPYC, AMD EPYC 9755, Intel Xeon, Intel Xeon 6975P-C, Intel Xeon Platinum 8488C).", "search of the reaction's routes with the learned potential PET-MAD (268 atoms): 1,310 s on 16 vCPUs (AMD EPYC).", "r²SCAN elastic band in our DFT code, 2 runs (268 atoms): 1,754 to 2,226 s each on 16 vCPUs (AMD EPYC 9755).", "r²SCAN relaxation of a reaction's end in our DFT code (266 atoms): 17 s on one H100.", "r²SCAN single point with a search for lower states in our DFT code (266 atoms): 13 s on one H100.", "HSE06 relaxation in our DFT code (266 atoms): 25 s on one H100.", "HSE06 single point with a search for lower states in our DFT code (266 atoms): 35 s on one H200.", "HSE06 relaxation of a reaction's end in our DFT code, 2 runs (268 atoms): 354 to 899 s each on 16 vCPUs (AMD EPYC, Intel Xeon).", "HSE06 elastic band in our DFT code (268 atoms): 3,640 s on 32 vCPUs (Intel Xeon).", "HSE06 single point with a search for lower states in our DFT code, 4 runs (266 to 268 atoms): 38 s each on one H100.", "HSE06 relaxation of a reaction's end in our DFT code (266 atoms): 27 s on one H100.", "HISS single point with a search for lower states in our DFT code, 5 runs (266 to 268 atoms): 54 to 73 s each on one H100.", "RPBE single point with a search for lower states in our DFT code, 4 runs (266 to 268 atoms): 105 to 142 s each on 16 vCPUs (AMD EPYC).", "RPBE single point with a search for lower states in our DFT code (266 atoms): 12 s on one H100.", "r²SCAN+rVV10 single point with a search for lower states in our DFT code, 4 runs (266 to 268 atoms): 154 to 487 s each on 16 vCPUs (AMD EPYC, Intel Xeon).", "r²SCAN+rVV10 single point with a search for lower states in our DFT code (266 atoms): 13 s on one H100.", "r²SCAN displacements of hydrogen in our DFT code, 3 runs (268 atoms): 437 to 1,072 s each on 16 vCPUs (AMD EPYC, Intel Xeon)."]}